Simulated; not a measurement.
{"formula": "CaCuBi", "space_group": "P6_3/mmc", "property": "Raman spectrum", "method": {"name": "harmonic modes at Γ, from force constants by displacements in r²SCAN+rVV10", "program": "The DFT code, with our own scripts for the modes and their symmetries", "known_error": "In our tests on 8 metals, half of 23 measured Raman lines were met within 2.1%, but three were 13 to 15% off; none of those crystals had an imaginary mode at Γ."}, "notes": ["Only a few kinds of bond are examined in naming a mode's motion, so it may also stretch others.", "The lines' areas aren't calculated.", "The k-points can move a metal's low modes far: in our tests a denser mesh raised one by half in one metal, and made a large imaginary one real in another.", "The vibrations are calculated without spin–orbit coupling, which can shift them with such heavy atoms."], "caution": "Some of these results are doubtful; see the notes after them.", "values": {"lines_allowed_by_symmetry": 2, "strongest_line_cm-1": null, "strongest_line_percent_of_area": null, "strongest_line_efficiency_1e-9_per_cm_per_sr": null, "total_efficiency_1e-9_per_cm_per_sr": null, "lines": [{"frequency_cm-1": 54, "symmetry": "E2g", "kinetic_energy_and_motion": "Bi 75%, Cu 25%"}, {"frequency_cm-1": 180, "symmetry": "E2g", "kinetic_energy_and_motion": "Cu 75%, Bi 25%; stretches Cu–Bi"}], "optical_modes_by_where_symmetry_allows_them": {"Raman": "2E2g", "infrared": "2A2u + 2E1u", "neither Raman nor infrared": "2B1g + B2u + E2u"}}, "structure": {"cell": {"a": 4.538, "c": 8.198}, "sites": [["Ca", "2a", 0, 0, 0], ["Cu", "2c", "1/3", "2/3", 0.25], ["Bi", "2d", "1/3", "2/3", 0.75]], "relaxed_in": "r²SCAN+rVV10", "starting_structure": "a calculated one from the Materials Project"}, "ground_state": {"method": "r²SCAN+rVV10", "program": "dft", "energy_above_hull_meV_per_atom": 53, "magnetic_order": "none"}, "notes_on_the_results": {"notes": ["In r²SCAN+rVV10 the crystal has no gap, so any laser would be in resonance.", "An imaginary frequency means that in r²SCAN+rVV10 the crystal would distort along that vibration. Moving the atoms along the vibration at 23i cm⁻¹ would lower the space group to P6_3mc.", "An imaginary mode, A2u at 23i cm⁻¹, isn't Raman-active, and so isn't among the lines.", "Its harmonic spectrum, by frozen waves, has a mode of 23i cm⁻¹ at Γ, so the crystal may distort at 0 K, and all of this is for the undistorted structure.", "The remaining notes are on the crystal's structure and ground state.", "The ground state's bands, in r²SCAN+rVV10, touch or overlap only slightly, and that functional can close a real gap.", "Spin–orbit coupling takes the ground state's density of states at the Fermi level from 0.03 to 0.06 per eV per atom."]}, "run_times": {"this_property": ["r²SCAN+rVV10 finite-difference Γ-point phonons with their ground state (6 atoms, 726 k-points): 76 s on 16 vCPUs (AMD EPYC)."]}}